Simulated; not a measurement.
{"formula": "ReF5", "space_group": "C2/c", "property": "Bader charges", "method": {"name": "r²SCAN+rVV10, with Bader's analysis of the density", "program": "our DFT code", "known_error": "In our tests on over 100 crystals, our DFT code's and VASP's mean charges of an element differed by 0.01 e in the median, and by about 0.3 e at most, in perchlorates, where our DFT code's match a calculation with all the electrons."}, "notes": ["Sites are numbered by element in the order of the structure's list, and are given only where an element's atoms differ by 0.05 e or more.", "A Bader charge is not an oxidation state: in a salt it's usually smaller, and in an alloy it also counts how the atoms share the space.", "Our own script averages the atoms' charges, and gives any maximum of the density on a bond between two like atoms of a non-metal or metalloid to those atoms.", "The values leave out spin–orbit coupling.", "The remaining notes are on the crystal's structure and ground state.", "Without a U, the gap in r²SCAN+rVV10 of a compound with moments on an open d shell can be several times too narrow.", "With spin–orbit coupling a gap in r²SCAN+rVV10 is usually too narrow, so it needn't be nearer the real one than the gap without.", "The magnetic orders were compared without spin–orbit coupling, which is strong on Re, and can change which is lowest.", "r²SCAN+rVV10 can choose the wrong magnetic order, or give one to a crystal that really has none."], "caution": "The crystal's structure or ground state is in some doubt; see the notes after the results.", "values": {"mean_charges_e": {"Re": 2.93, "F": -0.59}, "charges_of_unlike_sites_e": {"F1": -0.63, "F2": -0.57, "F3": -0.57}, "mean_basin_volumes_Å3": {"Re": 10.1, "F": 13.6}}, "structure": {"cell": {"a": 9.412, "b": 4.855, "c": 7.434, "beta": 113.49}, "sites": [["Re", "4a", 0, 0, 0], ["F", "4e", 0, 0.1532, 0.25], ["F", "8f", 0.0925, 0.3139, 0.9551], ["F", "8f", 0.193, 0.1514, 0.6403]], "relaxed_in": "r²SCAN+rVV10", "starting_structure": "a calculated one from the Alexandria database"}, "ground_state": {"method": "r²SCAN+rVV10", "program": "our DFT code", "energy_above_hull_meV_per_atom": 18, "magnetic_order": "antiferromagnetic"}, "notes_on_the_results": {"notes": ["The remaining notes are on the crystal's structure and ground state.", "The crystal's relaxation moved far from the starting structure."]}, "run_times": {"this_property": ["Our DFT code, r²SCAN+rVV10 single point with Bader charges (12 atoms, 240 k-points, spin-polarised): 30 s on 16 vCPUs (Intel Xeon)."]}}